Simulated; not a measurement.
{"formula": "MgCoIn4", "space_group": "I4/mcm", "property": "relaxed structure and formation energy", "method": {"name": "r²SCAN", "program": "dft", "known_error": "On magnetic metals in our tests, it missed measured formation enthalpies by 0.08 eV per atom and volumes by 2% on average. Its competing phases and elements may have used any of our builds. Put on one zero, their energies agreed within 0.13 meV per atom in nine of ten, but about one magnetic run in fifty ended in another state."}, "notes": ["A learned potential took the relaxation's first steps, and DFT finished it. No distortion of lower symmetry was looked for, except any that an order of spins or orbitals brings, so the crystal may be unstable against one.", "The hull is built from a list of measured and predicted phases of these elements, in the same method. Most of those were relaxed by a learned potential and then loosely by DFT, which in a few left the potential's cell as it was.", "In our tests the cohesive energies of 22 transition metals missed by 0.4 eV per atom on average, and a compound carries its elements' errors in proportion.", "The states at the Fermi level are averaged over about 0.1 eV.", "The formation energy is relative to hcp Mg, ferromagnetic fcc Co (lower in r²SCAN than its usual form) and tetragonal In.", "Our list of phases has no other structure of this formula, so none was compared.", "r²SCAN puts the magnetic metals Cr, Fe and Co too low in energy beside many of their compounds, so one that has been made can seem unstable, most of all where that element is among its competing phases. In our tests, the formation energies of CoSb, Co₂P, Zr₂Co, HfCo₂, FeGe, FeSi and Cr₃Si lay about 0.1 to 0.2 eV per atom above measured ones, but those of Pt's alloys with Cr or Fe (CrPt₃, FePt, FePt₃ and Fe₃Pt) lay about as far below.", "r²SCAN can give a metal moments that are too large, or that the real one lacks, and can choose the wrong order."], "structure": {"cell": {"a": 6.8, "c": 11.047}, "sites": [["Mg", "4c", 0, 0, 0], ["Co", "4a", 0, 0, 0.25], ["In", "16l", 0.1605, 0.6605, 0.1426]], "relaxed_in": "r²SCAN", "before_relaxation": {"source": "a calculated one, made by putting other elements into a structure from the Materials Project or the Crystallography Open Database and relaxing it with the learned potential PET-OMat", "space_group": "I4/mcm", "cell": {"a": 6.837, "c": 11.075}, "sites": [["Mg", "4c", 0, 0, 0], ["Co", "4a", 0, 0, 0.25], ["In", "16l", 0.1615, 0.6615, 0.1422]]}}, "values": {"formation_energy_eV_per_atom": 0.005, "energy_above_hull_meV_per_atom": 71, "cohesive_energy_eV_per_atom": 2.67, "band_gap_eV": 0.0, "states_at_fermi_level_per_eV_per_atom": 0.5, "unenhanced_sommerfeld_coefficient_mJ_per_K2_per_mol_of_atoms": 1.19, "density_g_per_cm3": 7.05, "volume_Å3_per_atom": 21.28, "magnetic_order": "antiferromagnetic", "kind_of_order_is_decided_in_this_method": true, "net_moment_μB_per_formula_unit": 0.0, "dimensions_of_bonding": 3, "is_polar": false, "nearest_neighbours_Å": {"Mg–Co": 2.76, "Co–In": 2.82}, "neighbours": {"Mg": "2 Co at 2.76 Å and 8 In at 3.00 Å", "Co": "2 Mg at 2.76 Å and 8 In at 2.82 Å", "In": "2 Co at 2.82 Å, 9 In (5 at 2.93 to 3.22 and 4 at 3.61 Å) and 2 Mg at 3.00 Å"}, "lowest_mixture_of_other_formulas": [{"formula": "MgCo2In5", "space_group": "P4_2/m", "share_of_atoms": 0.667, "formation_energy_eV_per_atom": -0.057, "structure_is_by_analogy": true}, {"formula": "Mg2In5", "space_group": "P4/mbm", "share_of_atoms": 0.292, "formation_energy_eV_per_atom": -0.096, "structure_is_by_analogy": true}, {"formula": "In", "share_of_atoms": 0.042}], "energy_above_that_mixture_meV_per_atom": 71}, "run_times": {"relaxation_and_ground_state": ["r²SCAN single point, 16 runs: from 9 s (12 atoms, 5×5×5 k-mesh, light settings) to 2.4 min (24 atoms, 64 k-points, spin-polarised, light settings) on 4 vCPUs, summing to 11 min.", "r²SCAN relaxation, 3 runs (12 atoms, 5 steps): from 34 s (144 k-points) to 51 s (432 k-points) on 4 vCPUs, summing to 2.0 min.", "r²SCAN single point (24 atoms, 192 k-points, spin-polarised): 8.1 min on 16 vCPUs (AMD EPYC).", "r²SCAN single point with band energies (24 atoms, 192 k-points, bands at 66 k-points, spin-polarised): 6.1 min on 4 vCPUs (Intel Xeon Platinum 8488C).", "Together these used 3.4 vCPU-hours."]}}